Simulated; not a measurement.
{"formula": "CdS0.364Se0.636", "space_group": "P6_3mc", "property": "random alloy", "of": {"alloy": "CdS1-xSex", "x": 0.636}, "method": {"name": "r²SCAN+rVV10 on a special quasirandom cell of 88 atoms, at 0 K and without the entropy of mixing; the gap is HSE06's without spin–orbit coupling, self-consistent on one k-point, plus what a dense mesh adds in the end members, and with degenerate band edges averaged", "program": "The DFT code, and icet 4.0 for the arrangement", "known_error": "In our tests on 14 alloys of tetrahedral semiconductors, the gap (with spin–orbit coupling, where that was calculated) was on average 0.2 eV narrower than the measured one (mostly at low temperature); outside the nitrides the bowing was on average 0.1 eV off, and usually too small; and six alloys' interaction parameters lay on average 0.03 eV from those fitted to phase diagrams, usually above."}, "notes": ["The distances are means over each shared site's 4 nearest atoms.", "The formation energy is relative to hcp Cd, orthorhombic S₈ and trigonal Se.", "Our list of phases has no other structure of this formula, so none was compared."], "structure": {"cell": {"a": 4.252, "c": 6.931}, "sites": [["Cd", "2b", "1/3", "2/3", 0], [{"S": 0.364, "Se": 0.636}, "2b", "1/3", "2/3", 0.376]], "relaxed_in": "r²SCAN+rVV10", "starting_structure": "one between the relaxed CdS and CdSe, both begun in the structure of CdS, which is a measured one from the Crystallography Open Database"}, "values": {"band_gap_eV": 1.77, "band_gap_with_spin_orbit_eV": 1.68, "gap_type": "direct", "valence_top_at": "Γ", "conduction_bottom_at": "Γ", "bowing_at_this_x_eV": 0.2, "bowing_with_spin_orbit_eV": 0.26, "end_members_gaps_in_this_structure_eV": {"CdS": 2.23, "CdSe": 1.58}, "mixing_energy_meV_per_atom": 3.6, "interaction_parameter_eV_per_shared_site": 0.031, "formation_energy_eV_per_atom": -0.744, "density_g_per_cm3": 5.34, "volume_Å3_per_atom": 27.12, "volume_above_vegards_law_percent": -0.1, "mean_nearest_neighbour_distances_Å": {"Cd–S": 2.54, "Cd–Se": 2.64}}, "ground_state": {"method": "r²SCAN+rVV10", "program": "dft", "energy_above_hull_meV_per_atom": 4}, "notes_on_the_results": {"notes": ["The gap with spin–orbit coupling is HSE06's, less the 0.09 eV that the coupling takes from r²SCAN+rVV10's gap in this cell.", "The structure is the supercell's average, in CdS's symmetry, and the atoms lie up to 0.15 Å from its sites. A learned potential took the relaxation's first steps, and DFT finished it."]}, "run_times": {"this_property": ["r²SCAN+rVV10 single point, 6 runs (4 atoms): from 6 s (486 k-points) to 24 s (176 k-points) on 4 vCPUs, summing to 82 s.", "r²SCAN+rVV10 relaxation, 2 runs (4 atoms, 4 steps): 13 s (108 k-points) and 16 s (144 k-points) on 4 vCPUs.", "r²SCAN+rVV10 relaxation (88 atoms, 2×2×2 k-mesh, 4 steps): 26 min on 16 vCPUs (Intel Xeon).", "r²SCAN+rVV10 single point with band energies, 6 runs (4 atoms): from 4 s (108 k-points, bands at 3 k-points) to 14 s (22 k-points, bands at 1 k-point) on 4 vCPUs, summing to 53 s.", "r²SCAN+rVV10 single point with band energies (88 atoms, 1 k-point, bands at 1 k-point): 64 s on 16 vCPUs (AMD EPYC).", "The learned potential PET-MAD, first guess at the structure, which DFT may not use (4 atoms): 13 s on 4 vCPUs (AMD EPYC).", "The learned potential PET-MAD, relaxations of the shaken end members, with the choice of their supercell (88 atoms): 45 s on 4 vCPUs (AMD EPYC).", "HSE06 single point with band energies, 4 runs (4 atoms, bands at 1 k-point): from 12 s (144 k-points) to 32 s (22 k-points) on 16 vCPUs (AMD EPYC), summing to 75 s.", "icet and the learned potential PET-MAD, search for a special quasirandom structure, and its relaxation to start DFT from (88 atoms): 39 s on 4 vCPUs (AMD EPYC).", "r²SCAN+rVV10+SOC single point with band energies, 2 runs (4 atoms, 22 k-points, bands at 1 k-point): 29 to 38 s each on 4 vCPUs (Intel Xeon).", "r²SCAN+rVV10+SOC single point with band energies (88 atoms, 1 k-point, bands at 1 k-point): 13 min on 32 vCPUs (AMD EPYC).", "HSE06 single point with unfolded bands (88 atoms, 1 k-point, bands at 1 k-point): 26 min on 32 vCPUs (AMD EPYC).", "Together these used 28 vCPU-hours.", "Its runs, timed or not, include those on its pure end members."]}}